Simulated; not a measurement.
{"title": "A matched pair for the selective deposition of W: WF₆, with Hacac as the inhibitor, on TiN(100) and on SiO₂", "precursor": "WF₆ [tungsten hexafluoride]", "inhibitor": "Hacac [acetylacetone (enol)]", "co-reactant": "H₂ [hydrogen]", "series": ["Selective deposition: each precursor, after Hacac [acetylacetone (enol)], on two surfaces. The first is bare TiN(100), and the second is amorphous SiO₂ with 4.1 OH per nm²", "Selective deposition: WF₆ [tungsten hexafluoride], after each inhibitor, on two surfaces. The first is bare TiN(100), and the second is amorphous SiO₂ with 4.1 OH per nm²"], "method": "Plane-wave PAW DFT, on periodic slabs. Learned potentials quenched any glass and proposed the poses and paths, and r²SCAN+rVV10 refined the lowest, so it gives the structures, bond lengths and charges. The other functionals' energies are single points on those structures, with hybrids only where the slab has a gap. A lower pose or path may exist, and only a few sorts of first reaction were searched. On a layer those were up to three sorts at what is left of the surface, and one attack on the inhibitor.", "known_errors": "Such calculations failed our test of whether they predict a measured selectivity. A kinetic rule, which we fixed beforehand, turned their energies into a call of growth on one surface, on the other, or with no selectivity. It was right for 22 of 50 published cases (44%), where always saying “no selectivity” is right for 25. Of the 25 selective cases it got 6 and had 3 backwards, and it called 9 of the other 25 selective. Where all the functionals agreed it was right for 19 of 38. On 24 further cases it got 11, as does that same guess. This tests the slabs, the energies and that rule together, and says nothing of any one energy's accuracy. The simpler comparisons of rates that are given here weren't tested themselves, and neither they nor the methods' agreement should be read as a forecast of whether or where a film grows. Each surface is one small, ideal patch, which is taken to stay as it is. A rate is that of the most reactive site that was found, however scarce, so a face with few such sites can seem as reactive as one with many. Steps, grain boundaries, dirt, later reactions, the precursor's decomposition in the gas and the growth of nuclei are left out, so a ratio of first steps' rates isn't a film's selectivity. This method's transition states missed our check against measurements: r²SCAN+rVV10 put 18 of 19, mostly of small molecules on silicon and metals, lower against the gas than experiments do, and was off by 0.38 eV on average (76% of their mean size, or 3.7 decades in a rate at 250 °C), and rev-vdW-DF2 by 0.30 eV (59%). A second check judged r²SCAN+rVV10's mean errors by pass marks that we fixed beforehand. Its measurements are mostly of small molecules, and its desorptions mostly of weakly bound ones, near 200 K. The 55 free-energy barriers to desorption from metals were 22% off, mostly too high, which passes, but is no better than guessing one value for all (rev-vdW-DF2 was 30% off, mostly too low, and misses). Without Au and Ag r²SCAN+rVV10's error is 32%, which would miss. The 31 on bare oxides and graphite were 18% off, which passes (rev-vdW-DF2 was 29% off, and misses). The 20 prefactors of desorption were 1.5 decades off, mostly too high, which only just passes, but is no better than guessing one value for all. The 16 free-energy barriers to a first reaction on metals were 26% off, mostly too low, which misses (rev-vdW-DF2 was 26% off, mostly too low, and misses). The 14 free-energy barriers to a layer's decomposition on metals were 51% off, mostly too high, which misses, and is no better than guessing one value for all (rev-vdW-DF2 was 50% off, and misses). The worst was four times too high, in a perfect layer that left its fragments no free site, and 3 more layers gave no value. The 10 chances that a precursor reacts at a collision were 4.2 decades off, too high in 8, which misses, and is no better than guessing one value for all (rev-vdW-DF2 was 4.0 decades off, too high in 8, and misses). About half of those references are our estimates from the dose that saturates a face, whereas the calculation is for its best site. The 12 chances that H₂ or CH₄ reacts at a collision with a metal were 1.6 decades off, too high in 12, which passes (rev-vdW-DF2 was 1.0 decades off, too high in 10, and passes). The 43 full layers' densities were 27% off, which misses. On metals the outcome was right for 42 of 43 molecules that react on heating, and 18 of 27 that leave whole, which misses. Another 5 of its slowest cases hadn't ended. No rate was checked for a precursor of Mo, Ru or Hf, on a native oxide, or for any precursor on a layer. The SiO₂ slab isn't in its lowest form. The values here count from the slab as it was prepared, unless they say otherwise.", "definitions": "Energies are electronic ones, in eV, with no zero-point term. A binding energy, a top and a reaction energy count from the surface and the molecule apart, and are negative where they lie lower. A reaction's top is its highest saddle, or what stands in for one, and its products may lie higher still. Its barrier is that top above the whole molecule's bound state, as it's given. No barrier was searched between that state and the gas or a path's start, so the desorption barrier is taken as the binding's size. A reaction's values are those of the site where its path was followed, and its product may lie lower at another. A table of the fastest reaction's rates takes each method's own fastest at each temperature. But on a layer each reaction's way in from the gas was followed too, and gives the top where it's the harder step. A layer's loss counts from the intact layer, with any co-reactant apart. It's that of one of the better-held molecules, so a weaker one may go sooner, and the last ones later. A method that has no value for it is given r²SCAN+rVV10's in the fates. Those and the uptakes are a freshly dosed layer's, before any co-reactant. A star marks what is bound to the surface, and ·H a molecule or ligand that has taken up a hydrogen.", "rates": {"about": "Rates are by transition-state theory, from each named method's energies on r²SCAN+rVV10's structures, with a value for each temperature. The spread is the range of the methods' logarithms. rev-vdW-DF2 and optB88-vdW are close kin, so their agreement shows little. Gases are ideal, with their translation, rigid rotation, symmetry number and spin. Calculated vibrations are r²SCAN+rVV10's harmonic ones, of the whole molecule and of the surface's light atoms that it engages. A small imaginary one counts as real, and any under 50 cm⁻¹ is raised to that. Vibrations from the clean face are r²SCAN+rVV10's harmonic ones for the same sort of state without the inhibitor, so they leave out any entropy that crowding takes. Estimated vibrations come from a rule of ours, which turns a gas's rigid motions into soft vibrations and is fitted to calculated ones, so their prefactors are only typical ones. On 919 calculated states, most of them outside that fit, it misses the free energy's thermal part by 12% on average (about 13-fold in a rate at 280 °C), and by far more with bulky ligands, so it's shifted to match a like calculated state where there is one. Every site is taken to cover 0.2 nm², to match the calculated one, to ignore its neighbours and to trap each molecule that strikes it while it's empty. Desorption follows from that by detailed balance. “At once” marks a constant over kT/h, about 10¹³ s⁻¹, where this theory fails and no spread is given. A reaction's rate is how fast an unreacted site is converted for good, if that were its only reaction. A product can fall back until its by-product leaves, or until a further step uses it up, which is assumed to take a second. Only the time that a site spends unreacted is counted, unless a reaction's note says otherwise, so a rate can exceed that step's. A layer's group that leaves as a molecule counts as lost only once it's in the gas. An H atom that splits off an arriving molecule on a metal is assumed not to return. The rate includes the wait for a molecule, so it can't exceed the collisions, and methods that all reach that limit may still differ on the barrier. Tunnelling, other conformers and a weakly bound molecule's free gliding are left out, so the spread isn't the whole error. These are single steps on an ideal face, and not rates of growth.", "celsius": [250, 400, 550], "pressures_Pa": {"precursor": 10, "inhibitor": 100, "co-reactant": 100}}, "surfaces": {"TiN(100)": {"is": "bare TiN(100)", "work_function_eV": {"r²SCAN+rVV10": 2.79}}, "SiO₂": {"is": "amorphous SiO₂ with 4.1 OH per nm²", "note": "This is one patch of 1.5 nm² of one glass, whose sites differ from each other and from other patches'. It has strained small rings, and hollows about 5 Å deep.", "slab's_band_edges_from_the_vacuum_eV": {"r²SCAN+rVV10": {"highest_filled": -8.15, "lowest_empty": -1.93}, "HSE06-D3(BJ)": {"highest_filled": -9.09, "lowest_empty": -1.75}}}}, "precursor_on_the_clean_surfaces": {"TiN(100)": {"cell": "1.16 nm², 104 atoms before the gas, 3×3 k-points and 570 eV", "whole_molecule": {"held_by": "1 bond between its W and the face's N and 4 bonds between its F and the face's Ti", "shortest_distances_Å": {"its W to the face's N": 2.05, "its F to the face's Ti": 2.03}, "its_most_stretched_bond": "W–F, by 13%", "bader_charge_of_the_bound_molecule_e": -1.38, "binding_energy_eV": {"r²SCAN+rVV10": -3.66, "rev-vdW-DF2": -2.94, "optB88-vdW": -3.18, "spread": "0.72 eV (20%)"}, "vibrations": "calculated", "desorption": {"log10_prefactor_per_second_at_400_C": 17.7, "log10_rate_constant_per_second": {"r²SCAN+rVV10": [-16.3, -8.7, -3.9], "rev-vdW-DF2": [-9.4, -3.3, 0.5], "optB88-vdW": [-11.7, -1.0]}}}, "fastest_reaction_by_r²SCAN+rVV10_at_400_C": {"equation": "WF₆ → WF₅* + F*", "sort": "scission of its W–F bond", "lengths_at_its_top_Å": {"W–F, parting": 2.82}, "bader_charge_of_the_gas's_atoms_at_its_end_e": -1.73, "reaction_energy_eV": {"r²SCAN+rVV10": -4.99, "rev-vdW-DF2": -4.08, "optB88-vdW": -4.39, "spread": "0.91 eV (18%)"}, "vibrations": "calculated", "log10_prefactor_per_second_at_400_C": 13.1}}, "SiO₂": {"whole_molecule": {"held_by": "1 hydrogen bond between its F and the face's H", "shortest_distances_Å": {"its F to the face's H": 2.2}, "bader_charge_of_the_bound_molecule_e": -0.03, "binding_energy_eV": {"r²SCAN+rVV10": -0.57, "rev-vdW-DF2": -0.43, "optB88-vdW": -0.65, "HSE06-D3(BJ)": -0.63, "ωB97M-V": -0.55, "spread": "0.22 eV (39%)"}, "vibrations": "calculated", "desorption": {"log10_prefactor_per_second_at_400_C": 15.4, "log10_rate_constant_per_second": {"r²SCAN+rVV10": [11.3, 12.2, 12.8], "rev-vdW-DF2": [12.6, "at once", "at once"], "optB88-vdW": [10.4, 11.6, 12.2], "HSE06-D3(BJ)": [10.6, 11.7, 12.4], "ωB97M-V": [11.5, 12.4, 12.9], "spread": [2.2, null, null]}}}, "fastest_reaction_by_r²SCAN+rVV10_at_400_C": {"equation": "O–H* + WF₆ → O–WF₅* + HF", "sort": "exchange of its F with the face's O–H", "lengths_at_its_top_Å": {"O–H, parting": 1.03, "H–F, forming": 1.39, "W–O, forming": 2.04}, "reaction_energy_with_the_by_product_in_the_gas_eV": {"r²SCAN+rVV10": 0.13, "rev-vdW-DF2": 0.19, "optB88-vdW": 0.09, "HSE06-D3(BJ)": 0.04, "ωB97M-V": 0.08, "spread": "0.15 eV (115%)"}, "the_same_with_the_product_settled_to_a_lower_form_which_the_rates_do_not_use_eV": {"r²SCAN+rVV10": 0.02, "rev-vdW-DF2": 0.12, "optB88-vdW": 0.0, "HSE06-D3(BJ)": -0.03, "ωB97M-V": -0.05, "spread": "0.17 eV"}, "desorption_barrier_of_the_by_product_eV": {"r²SCAN+rVV10": 0.49, "rev-vdW-DF2": 0.43, "optB88-vdW": 0.45, "HSE06-D3(BJ)": 0.42, "ωB97M-V": 0.4, "spread": "0.09 eV (18%)"}, "vibrations": "calculated", "log10_prefactor_per_second_at_400_C": 10.5}, "other_reactions": [{"equation": "WF₆ → WF₅* + F*, opening one of the face's Si–O bonds", "r²SCAN+rVV10": {"reaction_energy_eV": -1.06}, "notes_on_the_results": {"doubts": ["At 400 °C its product mostly falls back."]}}]}}, "inhibitor_on_the_clean_surfaces": {"TiN(100)": {"cell": "1.16 nm², 104 atoms before the gas, 3×3 k-points and 540 eV", "whole_molecule": {"held_by": "2 bonds between its O and the face's Ti and 1 bond between its C and the face's Ti", "shortest_distances_Å": {"its O to the face's Ti": 1.99, "its C to the face's Ti": 2.27}, "its_most_stretched_bond": "C–O, by 14%", "bader_charge_of_the_bound_molecule_e": -1.17, "binding_energy_eV": {"r²SCAN+rVV10": -2.19, "rev-vdW-DF2": -1.7, "optB88-vdW": -1.95, "spread": "0.49 eV (22%)"}, "vibrations": "calculated", "desorption": {"log10_prefactor_per_second_at_400_C": 19.6, "log10_rate_constant_per_second": {"r²SCAN+rVV10": [-0.6, 4.0, 6.8], "rev-vdW-DF2": [4.1, 7.6, 9.7], "optB88-vdW": [1.8, 5.8, 8.3], "spread": [4.7, 3.6, 2.9]}}}, "fastest_reaction_by_r²SCAN+rVV10_at_400_C": {"equation": "Hacac → acac* + H*, by O–H scission, with the H going to the face's N", "doubts": ["Some of these results are doubtful; see the notes after them."], "sort": "scission of its O–H bond at the face's N", "lengths_at_its_top_Å": {"O–H, parting": 1.14, "H–N, forming": 1.37}, "bader_charge_of_the_gas's_atoms_at_its_end_e": -0.5, "vibrations": "calculated", "log10_prefactor_per_second_at_400_C": 14.4, "notes_on_the_results": {"doubts": ["By r²SCAN+rVV10 at 400 °C its H could return within a second, so its rate holds only if that H is carried off."]}}, "other_reactions": [{"equation": "Hacac → C₅H₇O₂* + H*, by C–H scission, with the H going to the face's N", "notes_on_the_results": {"doubts": ["At 400 °C its product mostly falls back."]}}]}, "SiO₂": {"whole_molecule": {"held_by": "1 hydrogen bond between its O and the face's H", "shortest_distances_Å": {"its O to the face's H": 1.67}, "bader_charge_of_the_bound_molecule_e": 0.05, "binding_energy_eV": {"r²SCAN+rVV10": -1.15, "rev-vdW-DF2": -1.07, "optB88-vdW": -1.32, "HSE06-D3(BJ)": -1.18, "ωB97M-V": -1.15, "spread": "0.25 eV (22%)"}, "vibrations": "calculated", "desorption": {"log10_prefactor_per_second_at_400_C": 17.9, "log10_rate_constant_per_second": {"r²SCAN+rVV10": [7.9, 10.2, 11.5], "rev-vdW-DF2": [8.7, 10.8, 12.1], "optB88-vdW": [6.3, 8.9, 10.5], "HSE06-D3(BJ)": [7.6, 9.9, 11.4], "ωB97M-V": [7.9, 10.2, 11.6], "spread": [2.4, 1.9, 1.6]}}}, "fastest_reaction_by_r²SCAN+rVV10_at_400_C": {"equation": "OH* + Hacac → acac* + H₂O", "doubts": ["Some of these results are doubtful; see the notes after them."], "sort": "condensation of its O–H with the face's O–H group", "lengths_at_its_top_Å": {"O–H, parting": 1.37, "Si–O, parting": 1.82, "H–O, forming": 1.07, "Si–O, forming": 1.77}, "desorption_barrier_of_the_by_product_eV": {"r²SCAN+rVV10": 0.53, "rev-vdW-DF2": 0.36, "optB88-vdW": 0.45, "HSE06-D3(BJ)": 0.33, "ωB97M-V": 0.49, "spread": "0.20 eV (38%)"}, "vibrations": "calculated", "log10_prefactor_per_second_at_400_C": 11.8, "notes_on_the_results": {"doubts": ["A stretch of its way has no located saddle, and a higher one may lie there."]}}, "other_reactions": [{"equation": "Hacac → acac* + H*, by O–H scission, opening one of the face's Si–O bonds", "notes_on_the_results": {"doubts": ["At 400 °C its product mostly falls back."]}}]}}, "inhibitor_layers": {"TiN(100)": {"form": "a layer of C₅H₇O₂ from Hacac, held by O–Ti bonds (Hacac → C₅H₇O₂* + ½ H₂)", "doubts": ["Some of these results are doubtful; see the notes after them."], "molecules_in_the_cell": 6, "molecules_per_nm2": 3.4, "height_Å": 5.0, "bonds_to_the_face": {"O–Ti": {"for_each_molecule": 2.0, "mean_Å": 1.98}}, "share_of_the_face_hidden_from_above": 0.95, "widest_opening_from_above_Å": 0.7, "widest_opening_with_one_missing_Å": 2.2, "energy_of_adding_the_first_eV": {"r²SCAN+rVV10": -2.22, "rev-vdW-DF2": -1.87, "optB88-vdW": -2.12, "spread": "0.35 eV (16%)"}, "loss_by_H₂": {"equation": "C₅H₇O₂* + H₂ → Hacac + H*", "reaction_energy_with_the_by_product_in_the_gas_eV": {"r²SCAN+rVV10": 2.23, "rev-vdW-DF2": 1.91, "optB88-vdW": 2.25, "spread": "0.34 eV (15%)"}, "vibrations": "calculated", "log10_rate_per_molecule_per_second": {"r²SCAN+rVV10": [-11.6, -6.8, -4.0], "rev-vdW-DF2": [-9.2, -6.4, -4.7], "optB88-vdW": [-11.8, -7.1, -4.7], "spread": [2.6, 0.7, 0.7]}}, "notes_on_the_results": {"doubts": ["The program warned of the cell with 3 molecules (density in vacuum).", "The program warned of the cell with 4 molecules (density in vacuum).", "The program warned of the cell with 5 molecules (density in vacuum).", "The program warned of the cell with 7 molecules (density in vacuum).", "The program warned of the layer with a hole (density in vacuum)."]}}, "SiO₂": {"doubts": ["Some of these results are doubtful; see the notes after them."], "molecules_in_the_cell": 1, "molecules_per_nm2": 0.7, "height_Å": 4.3, "bonds_to_the_face": {"O–Si": {"for_each_molecule": 2.0, "mean_Å": 1.82}}, "hydrogen_bonds": {"the face's O–H to its O": {"for_each_molecule": 1.0, "mean_Å": 1.97}}, "share_of_the_face_hidden_from_above": 0.24, "widest_opening_from_above_Å": 8.0, "face's_protons_left_in_the_cell": {"O–H": 7}, "energy_of_adding_the_first_eV": {"r²SCAN+rVV10": -1.19, "rev-vdW-DF2": -1.0, "optB88-vdW": -1.19, "HSE06-D3(BJ)": -1.16, "ωB97M-V": -1.25, "spread": "0.25 eV (21%)"}, "notes_on_the_results": {"doubts": ["By r²SCAN+rVV10 this form wouldn't be taken up in 100 s at 100 Pa and then stay for a second, between 100 and 300 °C, so the layer may not form.", "The layer that we call full hides 24% of the face, not counting the face's own groups, and has an opening 8.0 Å wide. One more molecule can be added, and only our criterion on its energy stops the layer there."]}}}, "precursor_on_a_full_layer": {"TiN(100)": {"cell": "1.78 nm², with 244 atoms in the slab and its layer, 2×2 k-points and a cutoff of 570 eV", "doubts": ["Some of these results are doubtful; see the notes after them."], "not_searched": ["The products of an attack at the O that anchors the inhibitor, with a ligand going to the face's Ti didn't keep their bonds as DFT relaxed them."], "whole_molecule": {"held_by": "the charge that it has traded with the surface, with no bond or hydrogen bond, going by distances", "shortest_distances_Å": {"its F to an inhibitor's H": 2.31}, "height_of_its_W_above_the_undisturbed_layer's_highest_heavy_atom_Å": 2.7, "bader_charge_of_the_bound_molecule_e": -0.74, "binding_energy_eV": {"r²SCAN+rVV10": -1.3, "rev-vdW-DF2": -1.03, "optB88-vdW": -1.24, "spread": "0.27 eV (21%)"}, "vibrations": "estimated", "desorption": {"log10_prefactor_per_second_at_400_C": 15.5, "log10_rate_constant_per_second": {"r²SCAN+rVV10": [4.3, 6.8, 8.4], "rev-vdW-DF2": [6.9, 8.9, 10.0], "optB88-vdW": [4.9, 7.3, 8.7], "spread": [2.6, 2.1, 1.6]}}}, "fastest_reaction_by_r²SCAN+rVV10_at_400_C": {"equation": "WF₆ → WF₅* + F*", "doubts": ["Some of these results are doubtful; see the notes after them."], "sort": "scission of its W–F bond", "lengths_at_its_top_Å": {"W–F, parting": 2.65}, "reaction_energy_eV": {"r²SCAN+rVV10": -0.67, "rev-vdW-DF2": -0.32, "optB88-vdW": -0.63, "spread": "0.35 eV (52%)"}, "vibrations": "from the clean face and estimated", "log10_prefactor_per_second_at_400_C": 10.9, "notes_on_the_results": {"doubts": ["By r²SCAN+rVV10 at 400 °C its product mostly falls back, so its rate rests on the assumed further step, and would be higher if that is quicker.", "Its product has a WF₅ with no bond to the face or the layer. Whether that would stay wasn't calculated."]}}, "notes_on_the_results": {"doubts": ["The bound precursor is partly or wholly an ion, with no bond to the face or the layer. Such ions repel, so this binding holds only for about one to a cell, and doesn't show that they would fill the sites. No hybrid checked that transfer of charge, which semilocal functionals tend to overstate."]}}, "SiO₂": "It wasn't calculated, since this layer isn't shown to stay at any of these temperatures, by any of the methods."}, "precursor_on_a_layer_with_one_molecule_missing": {"TiN(100)": {"cell": "1.78 nm², with 230 atoms in the slab and its layer, 2×2 k-points and a cutoff of 570 eV", "doubts": ["Some of these results are doubtful; see the notes after them."], "whole_molecule": {"held_by": "the charge that it has traded with the surface, with no bond or hydrogen bond, going by distances", "shortest_distances_Å": {"its F to an inhibitor's H": 2.17}, "height_of_its_W_above_the_undisturbed_layer's_highest_heavy_atom_Å": 2.4, "bader_charge_of_the_bound_molecule_e": -0.73, "binding_energy_eV": {"r²SCAN+rVV10": -1.26, "rev-vdW-DF2": -1.01, "optB88-vdW": -1.23, "spread": "0.25 eV (20%)"}, "vibrations": "estimated", "desorption": {"log10_prefactor_per_second_at_400_C": 15.5, "log10_rate_constant_per_second": {"r²SCAN+rVV10": [4.7, 7.1, 8.6], "rev-vdW-DF2": [7.1, 9.0, 10.1], "optB88-vdW": [5.0, 7.4, 8.8], "spread": [2.4, 1.9, 1.5]}}}, "notes_on_the_results": {"doubts": ["The whole precursor binds more strongly once it has entered between the inhibitors, which is listed as a reaction.", "The bound precursor is partly or wholly an ion, with no bond to the face or the layer. Such ions repel, so this binding holds only for about one to a cell, and doesn't show that they would fill the sites. No hybrid checked that transfer of charge, which semilocal functionals tend to overstate."]}}, "SiO₂": "It wasn't calculated, since this layer isn't shown to stay at any of these temperatures, by any of the methods."}, "comparison": {"about": "These are calculated steps on ideal slabs, and no forecast of whether or where a film grows, even where the methods agree. A rule that we built on such steps called 22 of 50 published cases of selective deposition rightly (44%), where always saying “no selectivity” gets 25. What follows comes from the same states as the rates above. The precursor's uptake is how often an empty site gains it for at least a second. Where the bound molecule stays that long, every collision is assumed to count, less any that a calculated saddle before that state turns back. Otherwise it's the collisions times the chance of its likeliest reaction that leaves its central atom there. It has a range where a product can fall back or carry that atom off, or where the whole molecule, if it ignored its neighbours, would fill most sites but leaves within a second, as the further step that uses that state up takes a second or no time. Where r²SCAN+rVV10 has a by-product leave within that second, its calculated exit is the further step, and gives no range. By our own criterion the inhibitor stays where a lone molecule takes the layer's form within 100 s at 100 Pa, and then can't return to the gas within a second. A form that loses an H to a metal, or an acidic one to a bare metallic nitride's N or a metal's adsorbed O (whose hop to the metal is assumed), stays instead unless it's over 0.2 eV uphill in free energy, with that H adsorbed or gone as H₂ at 0.1 Pa, and always where we lack the H's energy. The layer is then taken to be complete, unless heat removes one of its molecules, or takes one over the top of a scission on a metal (other than a β hydrogen's), within a second, which may only thin it, and the precursor then has no rate. Nor has it where a form that wouldn't last crosses such a top, or loses one of two fragments other than H, sooner than it returns to the gas. Otherwise, where no form stays the surface is taken to be clean, though a few molecules may still break there, and where only another form does, whose layer wasn't calculated, the precursor has no rate. A layer is full by our own cut-off on what a further molecule gains, and a missing molecule's site is as it was before the inhibitor came. Further bonds, cross-links and reactions of a molecule's leftover ligands are left out, and only a few sorts of loss were searched. A form that has given off a by-product is assumed not to return, though on a hydroxylated oxide it might, by taking a neighbouring OH's proton.", "the_inhibitor's_fate": {"TiN(100)": {"note": "These leave out its decomposition, which has no calculated rate.", "r²SCAN+rVV10": ["stays unless it decomposes", "stays unless it decomposes", "stays unless it decomposes"], "rev-vdW-DF2": ["stays unless it decomposes", "stays unless it decomposes", "stays unless it decomposes"], "optB88-vdW": ["stays unless it decomposes", "stays unless it decomposes", "stays unless it decomposes"]}, "SiO₂": {"r²SCAN+rVV10": ["doesn't stay", "doesn't stay", "doesn't stay"], "rev-vdW-DF2": ["doesn't stay", "doesn't stay", "doesn't stay"], "optB88-vdW": ["doesn't stay", "doesn't stay", "doesn't stay"], "HSE06-D3(BJ)": ["doesn't stay", "doesn't stay", "doesn't stay"], "ωB97M-V": ["reacts too slowly to stay", "doesn't stay", "doesn't stay"]}}, "log10_of_the_precursor's_uptake_on_TiN(100)_over_that_on_SiO₂": {"without the inhibitor": {"r²SCAN+rVV10": [4.8, 4.9, 4.8], "rev-vdW-DF2": [7.2, 6.7, 6.4], "optB88-vdW": [6.3, 6.0, 5.8], "spread": [2.4, 1.8, 1.6]}}, "at_400_C": {"the inhibitor": "By r²SCAN+rVV10, on TiN(100) the inhibitor stays unless it decomposes, and on SiO₂ it doesn't stay. On TiN(100) the layer's form lasts only if the H that it loses is carried off. On TiN(100) no rate is given for the layer's loss by heat. On SiO₂ the inhibitor would react in about 10^3.0 s, so a longer dose or a slightly lower barrier would leave some of it.", "without the inhibitor": "By r²SCAN+rVV10, on TiN(100) the precursor binds by 3.7 eV and stays, and is assumed to be taken up at every collision, which is an upper limit, as any barrier on its way in is left out. On SiO₂ the precursor is taken up by reacting (O–H* + WF₆ → O–WF₅* + HF), at about 10^-1 s⁻¹. Its calculated uptake is at least tenfold faster on TiN(100) by all 3 methods."}}, "run_times": {"about": "Measured hours of all the calculations that this pair draws on, most of which other records share. A card is a GPU.", "programs": ["dft", "dft", "PET-MAD-S 1.6.0", "dft-python", "simple-dftd3 1.7"], "r²SCAN+rVV10": {"core_hours": 1957.42}, "rev-vdW-DF2": {"core_hours": 139.32}, "optB88-vdW": {"core_hours": 176.54}, "HSE06-D3(BJ)": {"core_hours": 7.93, "card_hours": 0.08}, "ωB97M-V": {"core_hours": 13.72, "card_hours": 0.15}, "searches, and other runs": {"core_hours": 777.93, "card_hours": 0.26}}}